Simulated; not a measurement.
{"step": "HfCpCl2* → HfCpCl* + Cl*", "abbreviations": {"Cp": "cyclopentadienyl, C5H5"}, "face": "HfSi(210)", "about": "Part of a network of reactions for the thermal atomic layer deposition of HfSi on itself. The slab was cut from the crystal at rev-vdW-DF2's lattice (a = 6.878, b = 3.778, c = 5.234 Å), and is 6.0 Å thick, with its lowest 42% of atoms held and Si outermost. In rev-vdW-DF2 it had the lowest surface energy of 39 endings of 9 low-index faces that aren't polar, each in its smallest cell, at chemical potentials midway between those of the film's equilibria with its two neighbouring solids. In rev-vdW-DF2's tests of this slab with Cl, CO and an adatom, a finer k-mesh than the energies' moved an energy of adsorption by up to 0.004 eV (0.2%), a wider cell (where the site was the same) by 0.009 eV (0.5%), and more held layers by 0.07 eV (4.1%), where the percentages are of those energies' mean size.", "method": "Plane-wave PAW DFT in our DFT code. rev-vdW-DF2 made the structures and vibrations, from starts that learned potentials proposed, and r²SCAN+rVV10, optB88-vdW and RPBE are single points on those structures. optB88-vdW is close kin to rev-vdW-DF2, so their agreement shows little, and RPBE has no dispersion, so it binds large fragments too weakly. A star marks what is adsorbed. Each fragment is alone in its cell on a clean face, where a film that grows is crowded and rough. Energies are electronic, with no zero-point energy unless they say so. The slab is Hf24Si24, with its lowest 20 atoms held, in a cell of 1.07 nm² by 25 Å, with a dipole correction. Its k-mesh is 2×2 shifted for structures and 3×3 for energies, which are extrapolated from a Gaussian smearing of 0.2 eV. Each energy had a search for lower electronic states. rev-vdW-DF2's also tested for a magnet, and the other methods have spin only where it found one. Wavenumbers are with the slab held still, so by the reduced mass the stretch of a bond to one of its atoms is too low, by up to about half where that atom is much the lighter. Reactants and products are each at their lowest found, and apart, from runs that aren't among those timed here. Atoms count as bonded within 1.22 times the sum of their covalent radii plus 0.1 Å, and hollows of different stacking aren't told apart.", "search": "The learned potential PET-MAD began 18 scans and 40 guesses with the bonds half made, and refined the lowest, which it also tried at 24 other places. Another learned potential climbed from 32 copies of the lowest tops. DFT tried 3 of the lowest paths, and a lower one may exist. Moves between sites and conformers are taken to be faster than the step. One calculator jumped between all these structures, which is the likely cause of any warning on its trajectory's energy.", "known_errors": ["Against 15 barriers of small molecules on Ru, Rh, Ir and NiAl, derived from measurements (three are those of functionals that match molecular beams, one of them RPBE), the mean absolute error was 0.41 eV (46% of the mean size) in rev-vdW-DF2, 0.50 (55%) in r²SCAN+rVV10, 0.35 (39%) in optB88-vdW and 0.16 (18%) in RPBE. On average rev-vdW-DF2 put the 7 from the gas 0.56 eV (77%) too low, the 5 splittings on the surface 0.29 eV (31%) too low and the 3 recombinations 0.28 eV (22%) too high. In rev-vdW-DF2, 29 differences between them of over 0.2 eV (0.87 on average) were 58% off, and 86% had the right sign. So rev-vdW-DF2 missed our pass mark (0.2 eV and 25%, with differences under 50% off and 85% right in sign). RPBE met it. Trends between faces are barely tested. No measured case had a halogen, a precursor or a large ligand, or was on Mo or a silicide.", "In all 26 whole reactions that were checked against tabulated enthalpies (of metal halides, carbonyls and RuO₄), all four methods put the way from the gaseous precursor to the film too far uphill, by a mean 1.6 to 1.9 eV a molecule (47% to 57% of the mean size). Their spread doesn't show this error, and how it's shared among the steps is unknown.", "A random 162 steps were searched again on PET-MAD alone, about three times as hard and from another seed. In rev-vdW-DF2 its top was over 0.1 eV lower (about 14% of a typical barrier) in 24, and that much higher in 11. Only 10 of the lower ones were converged saddles that lead to the products, and those were at most 0.5 eV lower.", "As a test of the program alone, VASP made r²SCAN+rVV10 single points on the same structures for 1099 steps of smaller fragments without spin. Its barriers differed from our DFT code's by a mean 0.004 eV (0.6% of their mean size), and by at most 0.03."], "outcome": "The top is a saddle that was converged on DFT's forces, with a negative curvature along its mode. DFT relaxations from its two sides gave the structures before and after it. Those could stop at 0.05 eV/Å, so either may be a shelf and no true minimum.", "top_above_the_reactants_eV": {"rev-vdW-DF2": 0.61, "r²SCAN+rVV10": 0.71, "optB88-vdW": 0.66, "RPBE": 0.76, "range": "0.15 eV, 22% of their mean size (0.10 eV without RPBE)"}, "reaction_energy_eV": {"rev-vdW-DF2": 0.42, "r²SCAN+rVV10": 0.49, "optB88-vdW": 0.45, "RPBE": 0.38, "range": "0.11 eV, 25% of their mean size (0.07 eV without RPBE)", "signs": "agree"}, "rates": {"about": "By transition-state theory, at kT/h over the highest in free energy of the top and the two sides, with no tunnelling, diffusion or count of equivalent paths. Where two fragments meet, a constant is per site, and is to be multiplied by both coverages. The adsorbate's atoms vibrate harmonically on a rigid slab, with imaginary modes and those under 50 cm⁻¹ raised to that, which understates the entropy of what is loosely bound.", "°C": [200, 300, 400], "forward": {"rev-vdW-DF2_zero_point_change_to_the_top_eV": -0.04, "rev-vdW-DF2_prefactor_over_the_top_at_300_°C_per_s": "2.5e+12", "log10_rate_constant_per_s": {"rev-vdW-DF2": [6.3, 7.4, 8.2], "r²SCAN+rVV10": [5.2, 6.5, 7.4], "optB88-vdW": [5.8, 7.0, 7.8], "RPBE": [4.7, 6.0, 7.0], "range": [1.6, 1.4, 1.2], "range_without_RPBE": [1.1, 0.9, 0.8]}}, "backward": {"rev-vdW-DF2_zero_point_change_to_the_top_eV": -0.01, "rev-vdW-DF2_prefactor_over_the_top_at_300_°C_per_s": "1.4e+12", "log10_rate_constant_per_s": {"rev-vdW-DF2": [10.2, 10.6, 10.8], "r²SCAN+rVV10": [9.9, 10.3, 10.6], "optB88-vdW": [10.0, 10.4, 10.6], "RPBE": [8.2, 8.9, 9.4], "range": [2.0, 1.7, 1.4], "range_without_RPBE": [0.3, 0.3, 0.2]}}}, "in_rev-vdW-DF2": {"apart": {"HfCpCl2*": "Hf to 3 Hf and 2 Si; Cl to 1 Hf (×2)", "HfCpCl*": "Hf to 4 Hf and 2 Si; C to 1 Hf; Cl to 1 Hf", "Cl*": "Cl to 1 Hf"}, "along_the_path": {"before": {"eV_against_the_top_on_the_structures_mesh": -0.58, "parting_Hf1–Cl12_Å": 2.5, "bonded": "Hf to 3 Hf and 2 Si; C to 1 Hf; H to 1 Hf; Cl to 1 Hf (×2)"}, "top": {"eV_against_the_top_on_the_structures_mesh": 0.0, "parting_Hf1–Cl12_Å": 3.57, "bonded": "Hf to 4 Hf and 2 Si; C to 1 Hf; Cl to 2 Hf; Cl to 1 Hf"}, "after": {"eV_against_the_top_on_the_structures_mesh": -0.41, "parting_Hf1–Cl12_Å": 4.79, "bonded": "Hf to 3 Hf and 2 Si; C to 1 Hf; Cl to 1 Hf (×2)"}}, "at_the_top": {"bonds_to_the_slab_Å": {"Hf1–Si(s)": [2.61, 2.71], "Hf1–Hf(s)": [3.18, 3.41, 3.65, 3.7], "C6–Hf(s)": [2.81], "Cl12–Hf(s)": [2.7, 2.78], "Cl13–Hf(s)": [2.6]}, "own_bonds_Å": {"Hf1–C2": 2.5, "Hf1–C4": 2.48, "C2–C4": 1.41, "Hf1–C6": 2.43, "C4–C6": 1.44, "Hf1–C8": 2.48, "C6–C8": 1.43, "Hf1–C10": 2.49, "C2–C10": 1.43, "C8–C10": 1.42, "Hf1–Cl13": 2.51}, "bader_charge_e": -0.42, "bader_charges_e": {"Hf1": 1.55, "C2": -0.13, "C4": -0.15, "C6": -0.27, "C8": -0.14, "C10": -0.15, "Cl12": -0.71, "Cl13": -0.7}, "work_function_eV": {"clean": 4.4, "with_it": 3.96}, "d_band_centre_of_the_bonded_atoms_when_clean_eV": 1.41, "largest_move_of_a_slab_atom_Å": 0.3, "wavenumbers_cm-1": "37i 49 64 78 86 90 110 113 129 189 199 259 271 283 301 588 592 778 786 814 826 838 884 929 949 997 1038 1050 1102 1225 1329 1353 1403 1414 2856 3128 3137 3147 3151", "structure_Å": "Hf1 0.00 0.00 1.59; C2 1.01 0.01 3.87; H3 1.01 0.94 4.44; C4 2.01 -0.41 2.97; H5 2.94 0.11 2.74; C6 1.60 -1.65 2.39; H7 2.26 -2.35 1.85; C8 0.34 -2.01 2.99; H9 -0.22 -2.91 2.79; C10 -0.02 -0.97 3.88; H11 -0.94 -0.92 4.46; Cl12 -3.43 -1.01 1.62; Cl13 -0.83 2.27 2.26; Si(s) -0.13 0.27 -1.01; Hf(s) -2.83 0.23 -0.79; Hf(s) 2.29 1.47 -0.84; Hf(s) -0.69 2.76 -0.28; Hf(s) 1.72 -1.79 -0.41; Si(s) -0.96 -1.92 -0.07; Hf(s) -3.49 -2.91 -0.30"}}, "notes_on_the_results": {"doubts": ["The minimum just after the top lies 0.20 eV below the products apart, so the way back from there is that much higher."]}, "run_times": ["a search for a fragment's poses with the learned potential PET-MAD (61 atoms): 568 s on 16 vCPUs (Intel Xeon).", "a search for a step's saddles with the learned potential PET-MAD (61 atoms): 304 s on 16 vCPUs (Intel Xeon).", "rev-vdW-DF2 search for a saddle and its ends in our DFT code, with the learned potential PET-MAD choosing the steps (61 atoms): 1,271 s on 16 vCPUs (Intel Xeon).", "rev-vdW-DF2 relaxation of a slab in our DFT code (48 atoms): 69 s on 16 vCPUs (Intel Xeon).", "rev-vdW-DF2 single point on a slab in our DFT code, with a search for lower electronic states, 3 runs (48 to 61 atoms): 46 to 308 s each on 16 vCPUs (AMD EPYC).", "r²SCAN+rVV10 single point on a slab in our DFT code, with a search for lower electronic states, 2 runs (48 to 61 atoms): 94 to 131 s each on 16 vCPUs (AMD EPYC).", "optB88-vdW single point on a slab in our DFT code, with a search for lower electronic states, 2 runs (48 to 61 atoms): 51 to 55 s each on 16 vCPUs (AMD EPYC, Intel Xeon).", "RPBE single point on a slab in our DFT code, with a search for lower electronic states, 2 runs (48 to 61 atoms): 33 to 45 s each on 16 vCPUs (AMD EPYC, Intel Xeon).", "searches for saddles and their ends with a learned potential, and not DFT (61 atoms): 22 s on one shared H100.", "rev-vdW-DF2 force constants of an adsorbate by finite differences in our DFT code, 3 runs (61 atoms): 466 to 1,179 s each on 16 vCPUs (AMD EPYC, Intel Xeon)."]}